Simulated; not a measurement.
{"formula": "La2Zn5In3", "space_group": "Ibam", "property": "plasma frequency and Fermi velocity", "method": {"name": "r²SCAN", "program": "The DFT code and BoltzTraP2 26.3.1", "known_error": "In our tests on 28 metals, its plasma frequencies missed the measured ones by 13% in the median and were mostly too high, most of all in the magnets Fe and FeSn, at 1.7 and 2.6 times the measured."}, "notes": ["BoltzTraP2 interpolated the bands from 4508 irreducible k-points. The sums over the Fermi surface are at 300 K, without spin–orbit coupling. The plasma frequency is Drude's, unscreened. All electrons are taken to have one mean free path λ, which isn't calculated. Correlations that make electrons heavier are left out."], "values": {"plasma_frequency_eV": 4.0, "rms_fermi_velocity_1e5_m_per_s": 6.58, "resistivity_times_mean_free_path_1e-16_ohm_m2": 21.7, "lowest_plasma_frequency_eV": 3.71, "highest_plasma_frequency_eV": 4.28, "resistivity_times_mean_free_path_along_best_axis_1e-16_ohm_m2": 19.3, "resistivity_times_mean_free_path_along_worst_axis_1e-16_ohm_m2": 24.1}, "structure": {"cell": {"a": 10.961, "b": 12.674, "c": 6.332}, "sites": [["La", "8j", 0.2413, 0.1246, 0], ["Zn", "4a", 0, 0, 0.25], ["Zn", "8g", 0, 0.2656, 0.25], ["Zn", "8j", 0.1358, 0.368, 0], ["In", "4b", 0.5, 0, 0.25], ["In", "8j", 0.1266, 0.8685, 0]], "relaxed_in": "r²SCAN", "starting_structure": "a calculated one from the Alexandria database"}, "ground_state": {"method": "r²SCAN", "program": "dft", "energy_above_hull_meV_per_atom": 20, "magnetic_order": "none"}, "notes_on_the_results": {"notes": ["The plasma frequency is 4.28 eV along c, 3.98 along b and 3.71 along a, with a root mean square of 4.00. On their own k-mesh, these sums have 0.31 states per eV and atom at the Fermi level.", "The resistivity times λ is 19.3 × 10⁻¹⁶ Ω m² along c, 22.2 along b and 24.1 along a, with a harmonic mean of 21.7."]}, "run_times": {"this_property": ["r²SCAN single point with band energies, 13 runs (20 atoms, 135 k-points): from 34 s (bands at 231 k-points) to 5.5 min (bands at 1,619 k-points) on 16 vCPUs, summing to 23 min.", "BoltzTraP2, band interpolation and Boltzmann transport, 5 runs (20 atoms, 8 bands): from 4 s (231 irreducible k-points) to 18 s (1,619 irreducible k-points) on 4 vCPUs (AMD EPYC), summing to 42 s.", "BoltzTraP2, band interpolation and Boltzmann transport (20 atoms, 8 bands, 4,508 irreducible k-points): 62 s on 32 vCPUs (Intel Xeon).", "Together these used 6.7 vCPU-hours."]}}